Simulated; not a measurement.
{"title": "Selective deposition: the packing of a layer of Hhfac [hexafluoroacetylacetone (enol)] on bare TiN(100)", "series": [{"series": "Selective deposition: a layer of Hhfac [hexafluoroacetylacetone (enol)] on each surface", "what_changes": "the surface"}, {"series": "Selective deposition: a layer of each inhibitor on bare TiN(100)", "what_changes": "the inhibitor"}], "layer": "a layer of C₅HO₂F₆ from Hhfac, held by O–Ti bonds", "equation": "Hhfac → C₅HO₂F₆* + ½ H₂", "notation": "A star marks what is bound to the surface.", "method": {"slab": "The slab was cut from the bulk crystal, with 4 atomic layers. The lowest 2 are held at the bulk's places. Its pattern was then repeated in a wider cell. For this record DFT relaxed all but the 80 held atoms of the slab's 160 (Ti₈₀N₈₀), in a periodic cell of 13.36 by 13.36 Å at 90° (1.78 nm²) that is 25 Å high.", "dft": "Plane-wave PAW DFT, with a cutoff of 570 eV (around which the plane waves fade out), a 2×2 mesh of k-points shifted from Γ by 0.5 and 0.5 of a step, Gaussian smearing of 0.2 eV and a dipole correction. Each gas is one molecule in a box, at the same cutoff. Structures were converged on r²SCAN+rVV10's own forces, nearly always to 0.04 eV/Å, and to 0.1 unless a doubt says otherwise, by our optimiser, in which a learned potential only chooses the next point. Each energy is then a single point with a search for lower electronic states, magnetic ones included. The values in optB88-vdW, rev-vdW-DF2 and RPBE are such single points on r²SCAN+rVV10's structures, and not those methods' own minima or saddles. RPBE has no dispersion term, so can put a state that dispersion binds, as it does a large adsorbed molecule, far too high.", "form": "Its form is the product of a first reaction on the clean face: scission of its O–H bond at the face's N. Our rule on r²SCAN+rVV10's rates picked it as the likeliest to last, of the forms that were calculated. The hydrogen that it leaves on the face is taken to go as H₂, with no barrier calculated. The fragment may well go on to lose more, which this layer leaves out.", "search": "Molecules were added one at a time, from 597 starts in all, which the potential PET-MAD (PET-MAD-S 1.6, learned from r²SCAN without spin), with D3(BJ) added, relaxed and ranked. The molecules could change their sites, and evenly spaced starts were tried too. The best were also annealed from 450 K with a second learned potential. At each listed coverage DFT took a few steps from the best few of each search, and relaxed the lowest. A lower packing may exist."}, "known_errors": ["This method's transition states missed our check against measurements: r²SCAN+rVV10 put 18 of 19, mostly of small molecules on silicon and metals, lower against the gas than experiments do, and was off by 0.38 eV on average (76% of their mean size, or 3.7 decades in a rate at 250 °C), and rev-vdW-DF2 by 0.30 eV (59%). A second check judged r²SCAN+rVV10's mean errors by pass marks that we fixed beforehand. Its measurements are mostly of small molecules, and its desorptions mostly of weakly bound ones, near 200 K. The 55 free-energy barriers to desorption from metals were 22% off, mostly too high, which passes, but is no better than guessing one value for all (rev-vdW-DF2 was 30% off, mostly too low, and misses). Without Au and Ag r²SCAN+rVV10's error is 32%, which would miss. The 31 on bare oxides and graphite were 18% off, which passes (rev-vdW-DF2 was 29% off, and misses). The 20 prefactors of desorption were 1.5 decades off, mostly too high, which only just passes, but is no better than guessing one value for all. The 16 free-energy barriers to a first reaction on metals were 26% off, mostly too low, which misses (rev-vdW-DF2 was 26% off, mostly too low, and misses). The 14 free-energy barriers to a layer's decomposition on metals were 51% off, mostly too high, which misses, and is no better than guessing one value for all (rev-vdW-DF2 was 50% off, and misses). The worst was four times too high, in a perfect layer that left its fragments no free site, and 3 more layers gave no value. The 10 chances that a precursor reacts at a collision were 4.2 decades off, too high in 8, which misses, and is no better than guessing one value for all (rev-vdW-DF2 was 4.0 decades off, too high in 8, and misses). About half of those references are our estimates from the dose that saturates a face, whereas the calculation is for its best site. The 12 chances that H₂ or CH₄ reacts at a collision with a metal were 1.6 decades off, too high in 12, which passes (rev-vdW-DF2 was 1.0 decades off, too high in 10, and passes). The 43 full layers' densities were 27% off, which misses. On metals the outcome was right for 42 of 43 molecules that react on heating, and 18 of 27 that leave whole, which misses. Another 5 of its slowest cases hadn't ended. No rate was checked for a precursor of Mo, Ru or Hf, on a native oxide, or for any precursor on a layer.", "Of 30 random early layers that were searched again, twice as hard and from another seed, 28 (nine on conductors) were compared in r²SCAN+rVV10, as the other two had since been given another form. The full layer's count changed in 10 (36%), by one molecule in seven and by two in three, so its density is rough. At the same coverage the mean energy of adding moved by 0.05 eV on average (4% of its mean size), either way. The first molecule's moved by over 0.1 eV in five, and by 0.69 eV (32%) at most.", "Every molecule takes one form, that of the first on the clean face, and counts only if it lies about as close to the face as that. Later reactions, such as further bonds to the face or cross-links, are left out, as are the barriers to adding each molecule. The cell holds a whole number of molecules, so the density comes in steps of 0.56 per nm². A real layer has disorder and gaps that so small a cell can't show.", "Energies are electronic ones, extrapolated to no smearing, with no zero-point, thermal or entropy terms and no spin–orbit coupling. They hold for this slab and coverage, and the slab's size wasn't varied for this case.", "These are calculated steps on ideal slabs, and no forecast of whether or where a film grows, even where the methods agree. A rule that we built on such steps called 22 of 50 published cases of selective deposition rightly (44%), where always saying “no selectivity” gets 25."], "doubts": ["Some of these results are doubtful; see the notes after them."], "coverages": {"about": "An energy of adding is the equation's, for each molecule that was added since the row before, and is negative where that is favourable. Heights are those of each molecule's top atom above the clean face's four highest heavy atoms. The hidden share and the widest opening (a circle's diameter) are of the molecules' van der Waals spheres, seen from straight above. The spacing is the mean distance to the nearest molecule's foot. Charges are Bader's, for each molecule's largest fragment. All but the energies are r²SCAN+rVV10's.", "in_order": [{"molecules": 0, "per_nm2": 0.0, "dipole_e_Å": -0.26, "work_function_eV": 2.81}, {"molecules": 1, "per_nm2": 0.6, "energy_of_adding_eV": {"r²SCAN+rVV10": -3.35, "rev-vdW-DF2": -2.62, "optB88-vdW": -3.01, "RPBE": -0.59}, "bonds_to_the_face": {"O–Ti": {"for_each_molecule": 2.0, "mean_Å": 1.96}, "C–Ti": {"for_each_molecule": 3.0, "mean_Å": 2.6}, "F–Ti": {"for_each_molecule": 4.0, "mean_Å": 2.46}}, "heights_Å": [4.1], "spacing_Å": 13.4, "hidden_share": 0.26, "widest_opening_Å": 9.9, "charge_e": -1.74, "dipole_e_Å": -1.01, "work_function_eV": 3.55}, {"molecules": 2, "per_nm2": 1.1, "bonds_to_the_face": {"O–Ti": {"for_each_molecule": 2.0, "mean_Å": 1.96}, "C–Ti": {"for_each_molecule": 3.0, "mean_Å": 2.59}, "F–Ti": {"for_each_molecule": 4.0, "mean_Å": 2.44}}, "heights_Å": [4.0, 4.0], "spacing_Å": 6.7, "hidden_share": 0.51, "widest_opening_Å": 5.1, "charge_e": -1.65, "dipole_e_Å": -1.5, "work_function_eV": 4.02}, {"molecules": 3, "per_nm2": 1.7, "bonds_to_the_face": {"O–Ti": {"for_each_molecule": 2.0, "mean_Å": 1.94}, "C–Ti": {"for_each_molecule": 2.0, "mean_Å": 2.59}, "F–Ti": {"for_each_molecule": 3.0, "mean_Å": 2.42}}, "heights_Å": [4.0, 4.0, 5.2], "spacing_Å": 6.8, "hidden_share": 0.73, "widest_opening_Å": 3.6, "charge_e": -1.47, "dipole_e_Å": -1.81, "cell's_moment_muB": 0.4, "work_function_eV": 4.32}, {"molecules": 4, "per_nm2": 2.2, "bonds_to_the_face": {"O–Ti": {"for_each_molecule": 2.0, "mean_Å": 1.95}, "C–Ti": {"for_each_molecule": 1.0, "mean_Å": 2.52}, "F–Ti": {"for_each_molecule": 2.0, "mean_Å": 2.42}}, "heights_Å": [4.0, 4.0, 5.4, 5.5], "spacing_Å": 5.3, "hidden_share": 0.89, "widest_opening_Å": 1.9, "charge_e": -1.27, "dipole_e_Å": -2.06, "work_function_eV": 4.57}, {"molecules": 5, "per_nm2": 2.8, "is": "the full layer", "bonds_to_the_face": {"O–Ti": {"for_each_molecule": 2.0, "mean_Å": 1.95}, "F–Ti": {"for_each_molecule": 0.2, "mean_Å": 2.37}}, "heights_Å": [4.9, 5.3, 5.3, 5.5, 5.6], "spacing_Å": 4.3, "hidden_share": 0.97, "widest_opening_Å": 1.1, "charge_e": -1.0, "dipole_e_Å": -2.11, "cell's_moment_muB": 0.3, "work_function_eV": 4.63}, {"molecules": 6, "per_nm2": 3.4, "is": "one more than the full layer", "bonds_to_the_face": {"O–Ti": {"for_each_molecule": 1.8, "mean_Å": 1.97}, "F–Ti": {"for_each_molecule": 1.0, "mean_Å": 2.34}, "C–Ti": {"for_each_molecule": 0.5, "mean_Å": 2.46}}, "heights_Å": [3.9, 4.9, 5.4, 5.4, 5.6, 7.0], "spacing_Å": 3.9, "hidden_share": 0.99, "widest_opening_Å": 0.7, "charge_e": -0.98, "dipole_e_Å": -2.42, "work_function_eV": 4.92}]}, "full_layer": {"criterion": "By our own criterion the layer is full once further molecules would each gain over 2.0 eV less than the first, on average. That is, roughly and within bounds of our own, how much more weakly a molecule could bind and still be taken up and stay at 200 °C.", "molecules": 5, "per_nm2": 2.8, "count_by_each_method_among_the_listed_coverages": {"r²SCAN+rVV10": 5, "rev-vdW-DF2": 5, "optB88-vdW": 5, "RPBE": 5}}, "values": [{"quantity": "the energy of adding the first molecule", "eV": {"r²SCAN+rVV10": -3.35, "rev-vdW-DF2": -2.62, "optB88-vdW": -3.01, "RPBE": -0.59}, "agreement": "The slab's 3 methods with dispersion agree on the sign, and span 0.73 eV, or 22% of r²SCAN+rVV10's value. RPBE, without dispersion, has the same sign as r²SCAN+rVV10."}, {"quantity": "the mean energy of adding a molecule, up to the full layer", "eV": {"r²SCAN+rVV10": -2.81, "rev-vdW-DF2": -2.29, "optB88-vdW": -2.74, "RPBE": -0.56}, "agreement": "The slab's 3 methods with dispersion agree on the sign, and span 0.52 eV, or 19% of r²SCAN+rVV10's value. RPBE, without dispersion, has the same sign as r²SCAN+rVV10."}], "notes": ["On a 3×3 mesh of k-points, r²SCAN+rVV10 moves the first molecule's energy by -0.09 eV (3%).", "On a 3×3 mesh of k-points, r²SCAN+rVV10 moves the full layer's mean energy by -0.03 eV (1%).", "optB88-vdW's values are less sure, since the program warned of the cell with 6 molecules (density in vacuum).", "In optB88-vdW the atoms' moments differ much from r²SCAN+rVV10's in the layer with a hole.", "rev-vdW-DF2's values are less sure, since the program warned of the cell with 5 molecules and the cell with 6 molecules (density in vacuum).", "In rev-vdW-DF2 the atoms' moments differ much from r²SCAN+rVV10's in the layer with a hole.", "RPBE's values are less sure, since the program warned of the cell with 5 molecules and the cell with 6 molecules (density in vacuum).", "In RPBE the atoms' moments differ much from r²SCAN+rVV10's in the layer with a hole."], "structure": {"about": "The full layer as r²SCAN+rVV10 relaxed it, in Å, without the hydrogens on carbon. The vacuum lies along +z.", "cell_in_the_plane": [[13.36, 0.0], [0.0, 13.36]], "molecules": ["O 9.32 1.33 14.28; C 10.09 1.67 15.23; C 10.08 2.90 15.86; C 9.23 3.96 15.49; O 8.48 4.08 14.48; C 9.23 5.11 16.52; F 8.68 4.72 17.68; F 8.59 6.18 16.08; F 10.50 5.47 16.81; C 11.19 0.66 15.54; F 10.87 -0.58 15.10; F 12.31 1.02 14.85; F 11.51 0.58 16.83", "O 9.41 8.25 14.32; C 10.01 8.82 15.29; C 9.59 9.94 15.99; C 8.58 10.78 15.54; O 8.02 10.73 14.39; C 8.10 11.91 16.45; F 7.17 11.48 17.33; F 7.56 12.90 15.73; F 9.11 12.42 17.18; C 11.42 8.32 15.50; F 11.63 7.06 15.13; F 12.24 9.09 14.62; F 11.92 8.51 16.71", "O 2.57 8.09 14.31; C 2.17 8.09 15.53; C 1.63 9.16 16.22; C 1.29 10.37 15.62; O 1.35 10.65 14.38; C 0.59 11.42 16.48; F 1.18 11.58 17.67; F -0.69 11.06 16.73; F 0.54 12.59 15.84; C 2.09 6.70 16.10; F 1.02 6.07 15.52; F 3.16 5.96 15.79; F 1.91 6.65 17.42", "O 4.11 11.91 14.47; C 4.26 11.59 15.71; C 4.67 10.39 16.25; C 5.16 9.31 15.54; O 5.31 9.27 14.28; C 5.71 8.10 16.28; F 6.93 8.35 16.80; F 5.85 7.05 15.44; F 4.92 7.72 17.30; C 4.08 12.75 16.68; F 2.92 13.39 16.50; F 4.15 12.38 17.96; F 5.07 13.66 16.47", "O 5.39 2.62 14.41; C 4.97 2.91 15.56; C 3.66 3.03 16.00; C 2.54 2.52 15.37; O 2.49 1.74 14.37; C 1.21 2.86 16.02; F 0.63 1.81 16.59; F 0.36 3.34 15.06; F 1.30 3.81 16.96; C 6.05 3.25 16.58; F 5.63 3.14 17.85; F 7.12 2.46 16.44; F 6.43 4.53 16.39"], "atoms_of_the_face_that_they_are_bonded_to": "Ti 2.66 1.36 12.44; Ti 12.04 9.35 12.27; Ti 1.34 10.70 12.47; Ti 4.01 12.03 12.54; Ti 9.32 1.31 12.34; Ti 2.67 8.01 12.43; Ti 5.34 9.34 12.40; Ti 8.01 10.67 12.45; Ti 9.34 8.00 12.40; Ti 5.36 2.67 12.44; Ti 8.06 4.01 12.46"}, "notes_on_the_results": {"doubts": ["The program warned of the cell with 6 molecules (density in vacuum)."]}, "run_times": ["search for a layer's packing with the learned potential PET-MAD and D3(BJ), 7 runs (174 to 258 atoms): 261 to 2,350 s each on 32 vCPUs (AMD EPYC, Intel Xeon).", "r²SCAN+rVV10 relaxation, with the learned potential PET-MAD choosing the steps, 3 runs (160 to 216 atoms): 260 to 989 s each on 16 vCPUs (AMD EPYC).", "r²SCAN+rVV10 single point, with a search for lower electronic states, 9 runs (160 to 244 atoms): 1,107 to 3,844 s each on 16 vCPUs (AMD EPYC, Intel Xeon).", "anneals by molecular dynamics, and relaxations with a learned potential, and not DFT, 6 runs (174 to 244 atoms): 80 to 130 s each on one shared H100.", "r²SCAN+rVV10 start of a relaxation, with the learned potential PET-MAD choosing the steps, 29 runs (174 to 244 atoms): 296 to 1,478 s each on 16 vCPUs (AMD EPYC, Intel Xeon).", "r²SCAN+rVV10 relaxation of a molecule in the DFT code, with the learned potential PET-MAD choosing the steps, 2 runs (2 to 15 atoms): 24 to 44 s each on 8 vCPUs (AMD EPYC, Intel Xeon).", "r²SCAN+rVV10 single point of a molecule in the DFT code, with a search for lower electronic states, 2 runs (2 to 15 atoms): 29 to 59 s each on 8 vCPUs (AMD EPYC).", "search for a layer's weakest molecule with the learned potential PET-MAD and D3(BJ) (230 atoms): 86 s on 16 vCPUs (Intel Xeon).", "rev-vdW-DF2 single point, with a search for lower electronic states, 5 runs (160 to 244 atoms): 450 to 924 s each on 16 vCPUs (AMD EPYC).", "optB88-vdW single point, with a search for lower electronic states, 5 runs (160 to 244 atoms): 620 to 1,012 s each on 16 vCPUs (AMD EPYC, Intel Xeon).", "RPBE single point, with a search for lower electronic states, 5 runs (160 to 244 atoms): 377 to 1,349 s each on 16 vCPUs (AMD EPYC).", "rev-vdW-DF2 single point, with a search for lower electronic states, 3 runs (202 to 230 atoms): 320 to 606 s each on 32 vCPUs (AMD EPYC, Intel Xeon).", "optB88-vdW single point, with a search for lower electronic states, 3 runs (202 to 230 atoms): 318 to 761 s each on 32 vCPUs (AMD EPYC, Intel Xeon).", "RPBE single point, with a search for lower electronic states, 3 runs (202 to 230 atoms): 320 to 625 s each on 32 vCPUs (AMD EPYC, Intel Xeon).", "rev-vdW-DF2 single point of a molecule in the DFT code, with a search for lower electronic states, 2 runs (2 to 15 atoms): 18 to 40 s each on 8 vCPUs (AMD EPYC).", "optB88-vdW single point of a molecule in the DFT code, with a search for lower electronic states, 2 runs (2 to 15 atoms): 18 to 43 s each on 8 vCPUs (AMD EPYC, Intel Xeon).", "RPBE single point of a molecule in the DFT code, with a search for lower electronic states, 2 runs (2 to 15 atoms): 11 to 29 s each on 8 vCPUs (AMD EPYC).", "r²SCAN+rVV10 single point, with a search for lower electronic states, 2 runs (160 to 174 atoms): 1,025 to 1,191 s each on 32 vCPUs (AMD EPYC).", "r²SCAN+rVV10 single point, with a search for lower electronic states (230 atoms): 2,683 s on 60 vCPUs (AMD EPYC)."]}